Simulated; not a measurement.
{"formula": "K2Cd3Br8", "space_group": "C2/m", "property": "relaxed structure and formation energy", "method": {"name": "r²SCAN+rVV10", "program": "dft"}, "notes": ["A learned potential took the relaxation's first steps, and DFT finished it. No distortion of lower symmetry was looked for, except any that an order of spins or orbitals brings, so the crystal may be unstable against one.", "The hull is built from a list of measured and predicted phases of these elements, in the same method. Most of those were relaxed by a learned potential and then loosely by DFT, which in a few left the potential's cell as it was.", "A label such as Cd1 counts that element's sites, in the structure's order.", "The formation energy is relative to bcc K, hcp Cd and solid Br₂.", "Our list of phases has no other structure of this formula, so none was compared.", "The gap of a halide in r²SCAN+rVV10 is typically 25 to 35% too narrow, by our tests."], "structure": {"cell": {"a": 15.673, "b": 8.107, "c": 7.072, "beta": 107.77}, "sites": [["K", "4i", 0.2611, 0, 0.833], ["Cd", "2a", 0, 0, 0], ["Cd", "4h", 0, 0.2597, 0.5], ["Br", "4i", 0.104, 0, 0.4042], ["Br", "4i", 0.3864, 0, 0.5503], ["Br", "8j", 0.1019, 0.2377, 0.8957]], "relaxed_in": "r²SCAN+rVV10", "before_relaxation": {"source": "a calculated one from the Alexandria database", "space_group": "C2/m", "cell": {"a": 15.939, "b": 8.293, "c": 7.27, "beta": 107.73}, "sites": [["K", "4i", 0.2648, 0, 0.8309], ["Cd", "2a", 0, 0, 0], ["Cd", "4h", 0, 0.2577, 0.5], ["Br", "4i", 0.1025, 0, 0.4039], ["Br", "4i", 0.3866, 0, 0.5401], ["Br", "8j", 0.1017, 0.2327, 0.8925]]}}, "values": {"formation_energy_eV_per_atom": -1.32, "energy_above_hull_meV_per_atom": 34, "cohesive_energy_eV_per_atom": 2.68, "band_gap_eV": 3.52, "gap_is_direct": false, "least_direct_gap_eV": 3.55, "density_g_per_cm3": 4.09, "volume_Å3_per_atom": 32.91, "magnetic_order": "none", "dimensions_of_bonding": 3, "is_polar": false, "nearest_neighbours_Å": {"Cd–Br": 2.73, "K–Br": 3.2}, "neighbours": {"K": "6 Br at 3.20 to 3.29 Å [KBr₆ trigonal prism]", "Cd1": "6 Br (4 at 2.74 and 2 at 2.83 Å) [CdBr₆ octahedron, angles 86 to 94°]", "Cd2": "6 Br (2 at 2.73, 2 at 2.77 and 2 at 2.87 Å) [CdBr₆ octahedron, angles 85 to 96°]", "Br1": "3 Cd (1 at 2.83 and 2 at 2.87 Å) and 1 K at 3.27 Å", "Br2": "2 Cd at 2.73 Å (91° apart) and 1 K at 3.20 Å", "Br3": "2 Cd at 2.74 and 2.77 Å (96° apart) and 2 K at 3.21 and 3.29 Å"}, "shortest_distances_of_other_pairs_Å": {"Cd–Cd": 3.9}, "lowest_mixture_of_other_formulas": [{"formula": "KCdBr3", "space_group": "Pnma", "share_of_atoms": 0.769, "formation_energy_eV_per_atom": -1.446, "structure_is_by_analogy": true}, {"formula": "CdBr2", "space_group": "P6_3mc", "share_of_atoms": 0.231, "formation_energy_eV_per_atom": -1.048, "structure_is_from": "the Materials Project"}], "energy_above_that_mixture_meV_per_atom": 34}, "notes_on_the_results": {"notes": ["Through its 6 Br, each Cd shares edges with 4 Cd. That count leaves out K.", "The relaxed crystal is itself among the listed phases, one from Alexandria.", "No moments survive from a start with parallel spins.", "The band gap is indirect, from a point near k = (0.33, 0.48, −0.22) to Γ. The least direct gap lies at Γ. Here k is in the reciprocal axes of the conventional cell."], "on_the_method": {"known_error": "On compounds with a large volume per atom in our tests, it missed measured formation enthalpies by 0.06 eV per atom and volumes by 1.7% on average. Its competing phases and elements may have used any of our builds. Put on one zero, their energies agreed within 0.13 meV per atom in nine of ten, but about one magnetic run in fifty ended in another state."}}, "run_times": {"relaxation_and_ground_state": ["The learned potential PET-MAD, first guess at the structure, which DFT may not use (13 atoms): 11 s on 4 vCPUs (AMD EPYC).", "r²SCAN+rVV10 single point (13 atoms, 24 k-points, spin-polarised): 12 s on 4 vCPUs (AMD EPYC).", "r²SCAN+rVV10 single point (13 atoms, 100 k-points): 8 s on 16 vCPUs (AMD EPYC).", "r²SCAN+rVV10 relaxation (13 atoms, 24 k-points, 5 steps): 16 s on 16 vCPUs (Intel Xeon).", "r²SCAN+rVV10 single point with band energies, 2 runs (13 atoms, 24 k-points): 5 s (bands at 37 k-points) and 9 s (bands at 77 k-points) on 16 vCPUs (AMD EPYC).", "Together these used 12 vCPU-minutes."]}}